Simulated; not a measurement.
{"formula": "ZrAuGe", "space_group": "Pnma", "property": "Bader charges", "method": {"name": "r²SCAN, with Bader's analysis of the density", "program": "our DFT code", "known_error": "In our tests on over 100 crystals, our DFT code's and VASP's mean charges of an element differed by 0.01 e in the median, and by about 0.3 e at most, in perchlorates, where our DFT code's match a calculation with all the electrons."}, "notes": ["A Bader charge is not an oxidation state: in a salt it's usually smaller, and in an alloy it also counts how the atoms share the space.", "Our own script averages the atoms' charges, and gives any maximum of the density on a bond between two like atoms of a non-metal or metalloid to those atoms.", "Electrons between the atoms, as in an electride, count as an atom's unless the density has a maximum there.", "The values leave out spin–orbit coupling."], "values": {"mean_charges_e": {"Zr": 1.53, "Au": -1.05, "Ge": -0.47}, "mean_basin_volumes_Å3": {"Zr": 15.1, "Au": 21.8, "Ge": 17.7}}, "structure": {"cell": {"a": 6.724, "b": 4.133, "c": 7.862}, "sites": [["Zr", "4c", 0.0167, 0.25, 0.1873], ["Au", "4c", 0.1702, 0.25, 0.5767], ["Ge", "4c", 0.2669, 0.25, 0.8917]], "relaxed_in": "r²SCAN", "starting_structure": "a calculated one from the Alexandria database"}, "ground_state": {"method": "r²SCAN", "program": "our DFT code", "energy_above_hull_meV_per_atom": 38, "magnetic_order": "none"}, "run_times": {"this_property": ["Our DFT code, r²SCAN single point with Bader charges (12 atoms, 420 k-points): 12 s on 16 vCPUs (AMD EPYC)."]}}